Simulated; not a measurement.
{"material": "amorphous La₄₁Hf₄₀Al₁₉ oxide", "family": "amorphous high-κ oxides", "design": {"base": "La", "second": "Al", "second_percent": 19, "third": "Hf", "third_percent": 40, "fourth": null, "fourth_percent": 0, "nitrogen": 0}, "nominal_atomic_percent": {"Al": 7.04, "Hf": 14.81, "La": 15.19, "O": 62.96}, "method": "One cell of this glass, which learned potentials quenched from the melt and DFT then relaxed. One cell's values scatter about the glass's. Springs kept the hot anions from pairing. So fast a quench leaves more disorder than a real glass has, and the composition may really crystallise or unmix. VASP then calculated the cells in r²SCAN+rVV10 at one k-point, without spin. A cell counts as relaxed if no force is over 0.15 eV/Å. A learned potential proposes how the ions follow a strain or a field, and directions in which it slides are pinned. That can leave one cell's modulus a fifth too high. The moduli are Voigt's averages, an upper bound. Neighbours are counted within 1.32 times the cation's usual distance to its three nearest anions, and their means are over the cations. The mean bond length averages each kind of bond's median. The formation energy is from the elements' crystals and molecules, whose runs had their own cutoff and k-meshes, with no correction. The electrons' responses are plain r²SCAN's. The spectrum is of independent electrons on a finer mesh, with the empty bands raised by HSE06's shift. Tauc's line is fitted where α is 30,000 to 200,000 per cm, and no gap is given where it ends well below the cells' lowest transitions. The index is at 633 nm, from ε∞ in a finite field, with that spectrum's dispersion.", "check_against_measurements": {"summary": "Against measurements on dense films and bulk glasses of oxides and oxynitrides, this method's mean error, and its root-mean-square error in a change, were: density 1% low and 5% (45 cases); Young's modulus 18% low and 21% (29 cases); index 1% high and 3% (34 cases); dielectric constant κ 3% low and 37% (76 cases); Tauc gap 13% low and 23% (31 cases, and 1 with no value). Over amorphous materials of all sorts, they were 1% high and 2% for 50 bond lengths, and 1% high and 13% for 53 coordination numbers. No formation energy or thermal conductivity was compared.", "properties": {"density": {"bar": "met", "least_change_taken_as_resolved": "12%"}, "Young's modulus": {"bar": "missed, with an error in a change of 21% (23% among films), against a bar of 11% and 64% for predicting no change", "least_change_taken_as_resolved": "26%"}, "refractive index": {"bar": "missed, with an error in a change of 4.1% among films, against a bar of 3.5% and 19% for predicting no change", "least_change_taken_as_resolved": "7%"}, "dielectric constant κ": {"bar": "missed, with an error in a change of 37% (45% among films), against a bar of 15% and 90% for predicting no change", "least_change_taken_as_resolved": "57%"}, "Tauc gap": {"bar": "missed, with an error in a change of 23%, against a bar of 9% and 39% for predicting no change", "least_change_taken_as_resolved": "26%"}, "mean bond length": {"bar": "missed, with an error in a change of 2.7% among films, against a bar of 2% and 22% for predicting no change", "least_change_taken_as_resolved": "4%"}, "mean coordination number": {"bar": "missed, with an error in a change of 13% (15% among films), against a bar of 10% and 69% for predicting no change", "least_change_taken_as_resolved": "17%"}}}, "known_limit": "In the comparison with measurements, five of nine films with much La or Zr had a calculated κ of 1.6 to 1.8 times the measured one, though two of LaLuO₃ had a third too little. So a rise in κ that comes from adding either may not be real.", "atoms_in_the_cell": {"Al": 7, "Hf": 15, "La": 15, "O": 63}, "density_g_per_cm3": 6.926, "youngs_modulus_gpa": 91.694, "mean_coordination": 6.054, "mean_bond_length_angstrom": 2.221, "formation_energy_ev_per_atom": -3.672, "static_dielectric_constant": 21.237, "refractive_index": 1.992, "tauc_gap_ev": 5.652, "bulk_modulus_gpa": 80.084, "shear_modulus_gpa": 35.02, "electronic_dielectric_constant": 3.863, "hse06_gap_between_levels_at_gamma_ev": 5.386, "failures": [], "structure_from_the_learned_potential": {"cubic_cell_side_angstrom": 11.29, "positions_angstrom": {"Al": [[11.129, 2.436, 6.15], [8.101, 8.839, 9.243], [3.859, 1.098, 2.019], [6.578, 2.438, 4.79], [8.57, 7.933, 6.377], [10.458, 3.451, 3.135], [10.801, 9.206, 10.728]], "Hf": [[6.705, 5.037, 6.913], [7.978, 2.38, 7.566], [2.503, 0.478, 10.305], [7.508, 8.286, 1.496], [4.195, 6.537, 1.546], [1.957, 6.601, 10.135], [7.344, 5.761, 10.638], [6.38, 11.092, 2.54], [4.206, 3.932, 3.914], [6.226, 10.271, 6.575], [0.47, 8.683, 5.529], [1.308, 3.793, 9.04], [10.144, 9.227, 2.81], [1.379, 6.177, 3.633], [7.172, 2.814, 1.646]], "La": [[4.141, 8.963, 4.164], [8.834, 0.264, 4.823], [4.885, 3.885, 9.761], [2.042, 3.536, 1.03], [8.099, 5.562, 3.733], [1.251, 0.608, 3.754], [10.207, 5.901, 8.13], [10.459, 6.125, 0.822], [5.016, 8.262, 10.055], [3.545, 1.811, 6.861], [3.138, 5.872, 6.787], [2.95, 9.644, 7.643], [6.342, 0.44, 10.329], [10.908, 11.207, 8.271], [10.359, 1.147, 0.504]], "O": [[0.465, 10.706, 10.588], [10.685, 10.184, 4.639], [0.353, 7.994, 3.389], [7.431, 7.952, 10.661], [4.845, 2.328, 4.984], [6.183, 5.789, 8.74], [6.158, 10.366, 4.495], [7.923, 6.204, 1.268], [7.077, 1.082, 6.167], [8.161, 1.314, 9.185], [2.88, 4.765, 10.411], [2.185, 9.985, 5.078], [10.49, 2.375, 4.496], [6.047, 3.143, 7.796], [4.893, 8.757, 6.411], [2.431, 4.669, 4.591], [5.397, 6.178, 11.228], [0.158, 2.598, 1.981], [8.004, 1.17, 0.817], [7.636, 3.627, 5.554], [7.273, 1.454, 3.446], [3.681, 10.188, 9.969], [1.051, 2.189, 10.278], [4.125, 1.676, 10.018], [8.777, 7.701, 3.109], [6.266, 3.814, 3.28], [4.698, 11.264, 7.378], [8.919, 3.616, 2.28], [3.244, 7.033, 3.263], [8.201, 9.645, 6.248], [7.558, 6.568, 5.828], [10.87, 11.064, 2.202], [6.693, 9.796, 8.727], [0.054, 3.566, 7.476], [8.468, 4.329, 7.861], [1.439, 5.75, 1.66], [9.244, 5.793, 10.212], [3.161, 7.573, 0.202], [3.062, 3.747, 7.989], [8.56, 7.628, 8.108], [9.781, 1.439, 6.814], [3.104, 2.322, 3.049], [1.332, 1.57, 5.845], [5.471, 1.486, 1.41], [10.206, 7.46, 5.977], [4.039, 4.594, 1.972], [0.573, 9.374, 7.398], [9.891, 8.656, 0.868], [6.907, 3.801, 11.186], [1.782, 7.172, 5.518], [9.51, 9.778, 9.658], [8.182, 10.072, 2.684], [5.742, 7.723, 2.307], [4.297, 10.873, 2.753], [1.941, 0.41, 8.329], [0.406, 4.891, 10.521], [5.049, 5.028, 5.643], [6.372, 9.985, 0.779], [2.467, 0.881, 1.009], [3.241, 7.445, 8.749], [10.771, 5.141, 3.506], [0.298, 7.692, 10.378], [1.297, 5.807, 8.304]]}}, "structure_relaxed_by_dft": {"cubic_cell_side_angstrom": 11.262, "positions_angstrom": {"Al": [[11.118, 2.427, 6.097], [8.052, 8.837, 9.233], [3.836, 1.089, 2.028], [6.573, 2.429, 4.815], [8.547, 7.908, 6.368], [10.417, 3.416, 3.08], [10.768, 9.177, 10.695]], "Hf": [[6.714, 5.004, 6.925], [8.025, 2.38, 7.575], [2.454, 0.486, 10.3], [7.454, 8.263, 1.5], [4.043, 6.434, 1.531], [1.964, 6.626, 10.097], [7.295, 5.756, 10.63], [6.39, 11.103, 2.478], [4.185, 3.928, 3.908], [6.207, 10.271, 6.541], [0.48, 8.662, 5.487], [1.318, 3.805, 9.011], [10.115, 9.174, 2.785], [1.421, 6.125, 3.669], [7.101, 2.855, 1.67]], "La": [[4.176, 8.924, 4.103], [8.799, 0.24, 4.795], [4.859, 3.894, 9.757], [2.035, 3.481, 1.018], [8.101, 5.549, 3.751], [1.217, 0.577, 3.666], [10.207, 5.925, 8.154], [10.44, 6.103, 0.836], [4.977, 8.332, 10.191], [3.48, 1.835, 6.798], [3.19, 5.912, 6.78], [2.95, 9.645, 7.607], [6.322, 0.508, 10.267], [10.861, 11.186, 8.242], [10.232, 1.14, 0.436]], "O": [[0.471, 10.672, 10.559], [10.65, 10.136, 4.589], [0.369, 7.928, 3.351], [7.395, 7.928, 10.644], [4.84, 2.314, 4.958], [6.184, 5.756, 8.737], [6.178, 10.373, 4.461], [7.877, 6.192, 1.294], [7.075, 1.086, 6.177], [8.292, 1.318, 9.21], [2.852, 4.79, 10.394], [2.179, 9.922, 4.999], [10.454, 2.361, 4.453], [6.098, 3.096, 7.853], [4.87, 8.759, 6.353], [2.403, 4.588, 4.648], [5.327, 6.139, 11.225], [0.116, 2.57, 1.906], [7.902, 1.147, 0.878], [7.638, 3.608, 5.58], [7.257, 1.479, 3.45], [3.656, 10.205, 9.924], [1.051, 2.203, 10.257], [4.086, 1.705, 10.088], [8.732, 7.684, 3.126], [6.265, 3.849, 3.312], [4.682, 0.021, 7.327], [8.878, 3.63, 2.253], [3.409, 6.806, 3.42], [8.181, 9.621, 6.237], [7.52, 6.554, 5.828], [10.786, 11.012, 2.136], [6.66, 9.813, 8.71], [0.089, 3.54, 7.438], [8.51, 4.328, 7.841], [1.657, 5.792, 1.667], [9.204, 5.78, 10.225], [3.098, 7.624, 0.227], [3.077, 3.759, 7.977], [8.532, 7.628, 8.103], [9.776, 1.431, 6.77], [3.068, 2.298, 3.07], [1.317, 1.52, 5.781], [5.429, 1.528, 1.427], [10.181, 7.421, 5.962], [4.075, 4.464, 1.919], [0.578, 9.353, 7.357], [9.884, 8.573, 0.854], [6.877, 3.782, 11.151], [1.769, 7.13, 5.504], [9.463, 9.776, 9.666], [8.154, 10.029, 2.643], [5.636, 7.745, 2.189], [4.31, 10.827, 2.709], [1.917, 0.444, 8.312], [0.398, 4.899, 10.499], [5.046, 4.966, 5.685], [6.357, 9.997, 0.703], [2.417, 0.85, 1.052], [3.264, 7.477, 8.747], [10.818, 5.101, 3.406], [0.269, 7.667, 10.287], [1.32, 5.804, 8.274]]}}, "run_times": ["melt and quench on the learned potential PET-MAD-S 1.6 (with VASP's single points, to correct its pressure), 6 runs (97 to 100 atoms): 7,228 to 10,594 s each on 4 vCPUs (AMD EPYC).", "r²SCAN+rVV10 relaxation in VASP, 6 runs (97 to 100 atoms): 462 to 8,307 s each on 16 vCPUs (AMD EPYC, Intel Xeon).", "r²SCAN response to a field in VASP, 4 runs (97 to 100 atoms): 1,168 to 3,442 s each on 16 vCPUs (AMD EPYC, Intel Xeon).", "r²SCAN+rVV10 force constants in VASP, 4 runs (97 to 100 atoms): 682 to 2,400 s each on 16 vCPUs (AMD EPYC, Intel Xeon).", "r²SCAN+rVV10 elastic constants in VASP, 6 runs (97 to 100 atoms): 1,092 to 4,280 s each on 16 vCPUs (AMD EPYC).", "HSE06 levels in VASP, 4 runs (97 to 100 atoms): 270 to 543 s each on 16 vCPUs (AMD EPYC, Intel Xeon).", "r²SCAN optical spectrum in VASP, 4 runs (97 to 100 atoms): 885 to 1,351 s each on 16 vCPUs (AMD EPYC, Intel Xeon)."]}